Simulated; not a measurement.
{"formula": "Pb2Te2O7", "space_group": "Cm", "property": "orbital make-up of the electronic states", "method": {"name": "r²SCAN, with Löwdin's projections of the states", "program": "our DFT code", "known_error": "In our tests on 61 crystals, our DFT code and VASP agreed within 0.05 eV on a centre and 1 point on a share nine times in ten, but another choice of orbitals often changes a share by 10 to 60% of itself, and typically moves a centre by 0.1 eV, or by 0.3 for an early metal's d and 0.7 for a metal's p."}, "notes": ["Our DFT code projects the states on free atoms' orbitals, made orthogonal by Löwdin's method, and our own script averages over energy, so counts and shares are approximate.", "A shell's centre is the mean energy of the middle 80% of its filled states, over all its element's atoms, and its marks are the means around their 10% and 90% points. Its count includes its share of the bonds, so a formally empty shell has one too.", "What a shell has below the lowest energy that is counted, as in the 2s bands of N, O and F, is left out, so its count can be short.", "Energies are from the valence-band top, and states are counted down to −12 eV, or −17 for Pb 6s and Te 5s. A shell may have gaps between its marks, so its centre is a mean and needn't be a level. Weight in a distant band can pull a mark far out, and the centre too.", "The shares of the highest filled and the lowest empty state are means over any states that are degenerate with them. Those within 0.3 eV can differ, since a flatter band nearby can outweigh that state.", "The rest of the states lies in shells that aren't named, such as most elements' outer s, or in no orbital, as between the atoms.", "These states are calculated without spin–orbit coupling, which would split Pb 6p and Te 5p.", "The remaining notes are on the crystal's structure and ground state.", "The gap in r²SCAN is typically 20 to 30% too narrow, by our tests.", "With spin–orbit coupling a gap in r²SCAN is usually too narrow, so it needn't be nearer the real one than the gap without."], "values": {"filled_shells": {"Pb 6s": {"electrons_per_atom": 1.9, "centre_eV": -5.09, "lower_mark_eV": -7.3, "upper_mark_eV": -0.3}, "Pb 6p": {"electrons_per_atom": 0.9, "centre_eV": -3.14, "lower_mark_eV": -5.8, "upper_mark_eV": -1.3}, "Te 5s": {"electrons_per_atom": 1.0, "centre_eV": -8.96, "lower_mark_eV": -10.3, "upper_mark_eV": -3.0}, "Te 5p": {"electrons_per_atom": 1.6, "centre_eV": -4.58, "lower_mark_eV": -6.5, "upper_mark_eV": -1.9}, "O 2p": {"electrons_per_atom": 5.0, "centre_eV": -2.56, "lower_mark_eV": -6.0, "upper_mark_eV": -0.7}}, "shares_within_0.3_eV_of_the_valence_band_top_percent": {"O 2p": 68, "Pb 6s": 23, "Te 5p": 3, "Pb 6p": 2, "Te 5s": 1, "the rest": 3}, "shares_within_0.3_eV_of_the_conduction_band_bottom_percent": {"O 2p": 33, "Pb 6p": 25, "Te 5s": 20, "Te 5p": 10, "Pb 6s": 1, "the rest": 12}, "shares_of_the_highest_filled_state_percent": {"O 2p": 65, "Pb 6s": 28, "Pb 6p": 3, "Te 5p": 1, "the rest": 3}, "shares_of_the_lowest_empty_state_percent": {"O 2p": 30, "Pb 6p": 28, "Te 5s": 19, "Te 5p": 10, "Pb 6s": 1, "the rest": 13}}, "structure": {"cell": {"a": 7.771, "b": 9.103, "c": 5.343, "beta": 92.16}, "sites": [["Pb", "4b", 0, 0.2142, 0], ["Te", "2a", 0.2126, 0, 0.4557], ["Te", "2a", 0.6749, 0, 0.5465], ["O", "2a", 0.1121, 0, 0.7671], ["O", "2a", 0.4363, 0, 0.6561], ["O", "2a", 0.9878, 0, 0.2876], ["O", "4b", 0.237, 0.3475, 0.7601], ["O", "4b", 0.272, 0.1699, 0.291]], "relaxed_in": "r²SCAN", "starting_structure": "a calculated one from the Alexandria database"}, "ground_state": {"method": "r²SCAN", "program": "our DFT code", "energy_above_hull_meV_per_atom": 76, "magnetic_order": "none"}, "run_times": {"this_property": ["Our DFT code, r²SCAN single point with density of states (11 atoms, 5×5×5 k-mesh, 1,100-point k-mesh for the density of states): 21 s on 16 vCPUs (AMD EPYC)."]}}